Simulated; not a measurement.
{"formula": "Y2Pd3AgGe4", "space_group": "P-4m2", "property": "orbital make-up of the electronic states", "method": {"name": "r²SCAN, with Löwdin's projections of the states", "program": "our DFT code", "known_error": "In our tests on 61 crystals, our DFT code and VASP agreed within 0.05 eV on a centre and 1 point on a share nine times in ten, but another choice of orbitals often changes a share by 10 to 60% of itself, and typically moves a centre by 0.1 eV, or by 0.3 for an early metal's d and 0.7 for a metal's p."}, "notes": ["Our DFT code projects the states on free atoms' orbitals, made orthogonal by Löwdin's method, and our own script averages over energy, so counts and shares are approximate.", "A shell's centre is the mean energy of the middle 80% of its filled states, over all its element's atoms, and its marks are the means around their 10% and 90% points. Its count includes its share of the bonds, so a formally empty shell has one too.", "Energies are from the Fermi level, and states are counted down to −12 eV, or −17 for Y 4d, Ge 4s and Ge 4p. A shell may have gaps between its marks, so its centre is a mean and needn't be a level. Weight in a distant band can pull a mark far out, and the centre too.", "Densities of states are of both spins, and are converged to about 5%, except beside narrow peaks and in dips. Those at the Fermi level are averaged over about 0.1 eV, so beside a steep edge they take in its tail.", "The rest of the states lies in shells that aren't named, such as most elements' outer s, or in no orbital, as between the atoms. Most metals' empty p shells aren't projected on, so their neighbours' counts and shares take in part of that weight.", "The d shell of Y is wide enough to take in part of the neighbours' states, so its weight in the filled states and at the Fermi level can be too high."], "structure": {"cell": {"a": 4.218, "c": 10.484}, "sites": [["Y", "2g", 0, 0.5, 0.2494], ["Pd", "1a", 0, 0, 0], ["Pd", "2g", 0, 0.5, 0.6285], ["Ag", "1b", 0.5, 0.5, 0], ["Ge", "1c", 0.5, 0.5, 0.5], ["Ge", "1d", 0, 0, 0.5], ["Ge", "2g", 0, 0.5, 0.8583]], "relaxed_in": "r²SCAN", "starting_structure": "a calculated one from the Alexandria database"}, "values": {"filled_shells": {"Y 4d": {"electrons_per_atom": 2.0, "centre_eV": -2.38, "lower_mark_eV": -7.6, "upper_mark_eV": -0.3}, "Pd 4d": {"electrons_per_atom": 9.2, "centre_eV": -3.81, "lower_mark_eV": -5.6, "upper_mark_eV": -1.9}, "Ag 4d": {"electrons_per_atom": 9.7, "centre_eV": -5.46, "lower_mark_eV": -6.1, "upper_mark_eV": -3.7}, "Ge 4s": {"electrons_per_atom": 1.4, "centre_eV": -9.0, "lower_mark_eV": -10.9, "upper_mark_eV": -2.8}, "Ge 4p": {"electrons_per_atom": 3.0, "centre_eV": -3.37, "lower_mark_eV": -6.4, "upper_mark_eV": -0.6}}, "states_at_the_fermi_level_per_eV_per_atom": 0.38, "mean_states_per_eV_per_atom_in_ranges_from_the_fermi_level": {"−1.5 to 0 eV": 0.53, "−0.3 to 0 eV": 0.44, "0 to 0.3 eV": 0.35, "0 to 1.5 eV": 0.33}, "shares_at_the_fermi_level_percent": {"Ge 4p": 38, "Y 4d": 28, "Pd 4d": 18, "Ge 4s": 6, "Ag 4d": 2, "the rest": 7}, "states_at_the_fermi_level_per_eV_per_atom_of_its_element": {"Y 4d": 0.53, "Pd 4d": 0.23, "Ag 4d": 0.092, "Ge 4s": 0.06, "Ge 4p": 0.37}}, "ground_state": {"method": "r²SCAN", "program": "our DFT code", "energy_above_hull_meV_per_atom": 54, "magnetic_order": "none"}, "notes_on_the_results": {"notes": ["Within 1.5 eV of the Fermi level the density of states, per eV and atom and averaged over about 0.1 eV, is highest (0.67) at −1.15 eV. Within 1.5 eV of the Fermi level it is lowest (0.14) at +1.45 eV."]}, "run_times": {"this_property": ["Our DFT code, r²SCAN single point with density of states (10 atoms, 324 k-points, 1,792-point k-mesh for the density of states): 29 s on 16 vCPUs (AMD EPYC)."]}}